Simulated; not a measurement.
{"fragment": "cyclo[CH(CH3)CH2CH2CH2CH2]", "formula": "C6H12", "face": "Ir(211)", "about": "Part of a network of reactions for the thermal atomic layer deposition of Ir on itself. The slab was cut from the crystal at rev-vdW-DF2's lattice (a = 3.859 Å), and is 8.5 Å thick, with its lowest 50% of atoms held. It has (111) terraces three atoms wide, between (100) steps. In rev-vdW-DF2's tests of this slab with Cl, CO and an adatom, a finer k-mesh than the energies' moved an energy of adsorption by up to 0.008 eV (0.4%), a wider cell (where the site was the same) by 0.009 eV (0.5%), and more held layers by 0.02 eV (1.2%), where the percentages are of those energies' mean size.", "method": "Plane-wave PAW DFT. rev-vdW-DF2 made the structures and vibrations, from starts that learned potentials proposed, and r²SCAN+rVV10, optB88-vdW and RPBE are single points on those structures. optB88-vdW is close kin to rev-vdW-DF2, so their agreement shows little, and RPBE has no dispersion, so it binds large fragments too weakly. A star marks what is adsorbed. Each fragment is alone in its cell on a clean face, where a film that grows is crowded and rough. Energies are electronic, with no zero-point energy unless they say so. The slab is Ir72, with its lowest 36 atoms held, in a cell of 1.09 nm² by 27.5 Å, with a dipole correction. Its k-mesh is 2×2 shifted for structures and 3×3 shifted for energies, which are extrapolated from a Gaussian smearing of 0.2 eV. Each energy had a search for lower electronic states. rev-vdW-DF2's also tested for a magnet, and the other methods have spin only where it found one. Free molecules and solids were relaxed in rev-vdW-DF2 too, in cells and meshes of their own, and each method has one cutoff for them and the slab. Atoms count as bonded within 1.22 times the sum of their covalent radii plus 0.1 Å, and hollows of different stacking aren't told apart. Wavenumbers are with the slab held still, so by the reduced mass the stretch of a bond to one of its atoms is too low, by up to about half where that atom is much the lighter.", "search": "The learned potential PET-MAD relaxed 112 starts, which were made by docking it at random sites. It then tried 96 changes to the lowest. Another learned potential relaxed 144 more starts. DFT relaxed 5 of the proposed structures.", "known_errors": ["Against 9 binding energies of H, O and small molecules on Ru, Rh and Ir, derived from measurements, the mean absolute error was 0.33 eV (29% of the mean size) in rev-vdW-DF2, 0.49 (43%) in r²SCAN+rVV10, 0.33 (29%) in optB88-vdW and 0.29 (25%) in RPBE. In rev-vdW-DF2, all of them were too strong. RPBE's error is mostly that of NH₃ and two alkanes, which it binds too weakly or not at all. In rev-vdW-DF2, 7 differences between them of over 0.2 eV (0.61 on average) were 25% off, and 100% had the right sign. So rev-vdW-DF2 missed our pass mark (0.2 eV and 25%, with differences under 50% off and 85% right in sign). Trends between faces are barely tested. No measured case had a halogen, a precursor or a large ligand, or was on Mo or a compound.", "A random 75 early fragments were searched again, about three times as hard and from another seed. In rev-vdW-DF2 that found a state over 0.1 eV lower (3% of a mean formation energy) in 6 of them, by at most 0.8 eV. The larger ones among them had had about 50 to 65 starts on PET-MAD, where later ones have 112."], "adsorption_energy_eV": {"reaction": "cyclo[CH(CH3)CH2CH2CH2CH2](g) → cyclo[CH(CH3)CH2CH2CH2CH2]*", "rev-vdW-DF2": -0.87, "r²SCAN+rVV10": -1.09, "optB88-vdW": -0.95, "RPBE": 0.19, "range": "1.28 eV, 165% of their mean size (0.22 eV without RPBE)", "signs": "differ, but only by RPBE's"}, "formation_energy_eV": {"reaction": "6 CH4(g) → cyclo[CH(CH3)CH2CH2CH2CH2]* + 6 H2(g)", "rev-vdW-DF2": 3.13, "r²SCAN+rVV10": 3.47, "optB88-vdW": 3.07, "RPBE": 5.04, "range": "1.97 eV, 54% of their mean size (0.40 eV without RPBE)", "signs": "agree"}, "desorption": {"about": "Whole, by detailed balance with an ideal gas, assuming that every collision sticks with no barrier, on 15 sites a nm². It may react sooner. The adsorbate's atoms vibrate harmonically on a rigid slab, with imaginary modes and those under 50 cm⁻¹ raised to that, which understates the entropy of what is loosely bound.", "°C": [200, 300, 400], "rev-vdW-DF2_zero_point_change_on_adsorbing_eV": -0.09, "free_energy_of_adsorption_at_10_Pa_eV": {"rev-vdW-DF2": [0.31, 0.57, 0.82], "r²SCAN+rVV10": [0.09, 0.35, 0.6], "optB88-vdW": [0.23, 0.49, 0.74]}, "log10_rate_constant_per_s": {"rev-vdW-DF2": [7.3, 8.9, 10.0], "r²SCAN+rVV10": [5.0, 7.0, 8.4], "optB88-vdW": [6.4, 8.2, 9.4], "range": [2.3, 1.9, 1.6]}, "unbound_at_this_structure_or_too_weakly_bound_for_a_rate_in": ["RPBE"]}, "in_rev-vdW-DF2": {"bonded": "H to 1 Ir", "bonds_to_the_slab_Å": {"H6–Ir(s)": [1.98]}, "own_bonds_Å": {"C1–C5": 1.52, "C5–H6": 1.16, "C5–C7": 1.53, "C7–C10": 1.52, "C10–H11": 1.15, "C10–C13": 1.54, "C5–C16": 1.54, "C13–C16": 1.55}, "bader_charge_e": 0.11, "bader_charges_e": {"C1": 0.03, "C5": 0.04, "C7": 0.04, "C10": 0.03, "C13": 0.03, "C16": 0.02}, "work_function_eV": {"clean": 5.53, "with_it": 4.69}, "d_band_centre_of_the_bonded_atoms_when_clean_eV": -1.9, "largest_move_of_a_slab_atom_Å": 0.03, "wavenumbers_cm-1": "27 39 49 88 93 114 131 240 262 301 436 522 582 734 780 819 865 883 896 912 955 970 1006 1062 1087 1113 1140 1162 1187 1197 1226 1228 1244 1286 1305 1330 1357 1408 1416 1431 1437 1440 2242 2430 2888 2902 2923 2940 2951 2982 2988 2990 3000 3002", "poses_and_their_eV_above_it_on_the_structures_mesh": [["H to 1 Ir", 0.0], ["no bond to the slab", 0.0], ["H to 1 Ir", 0.03], ["H to 1 Ir", 0.06]], "structure_Å": "C1 0.00 0.00 3.24; H2 -1.02 -0.40 3.24; H3 0.25 0.32 4.27; H4 0.01 0.89 2.60; C5 1.00 -1.03 2.77; H6 0.70 -1.31 1.68; C7 1.07 -2.35 3.53; H8 0.18 -2.99 3.38; H9 1.15 -2.13 4.61; C10 2.37 -2.98 3.04; H11 2.18 -3.44 2.01; H12 2.74 -3.82 3.65; C13 3.35 -1.80 2.91; H14 4.07 -1.96 2.09; H15 3.94 -1.70 3.83; C16 2.46 -0.55 2.68; H17 2.67 -0.06 1.72; H18 2.64 0.21 3.46; Ir(s) -0.11 -2.00 0.01"}, "run_times": ["a search for a fragment's poses with the learned potential PET-MAD (90 atoms): 1,348 s on 16 vCPUs (Intel Xeon).", "relaxations with a learned potential, and not DFT (90 atoms): 25 s on one shared H100.", "rev-vdW-DF2 relaxation of a slab, 6 runs (72 to 90 atoms): 37 to 752 s each on 16 vCPUs (AMD EPYC, Intel Xeon).", "rev-vdW-DF2 single point on a slab, with a search for lower electronic states, 3 runs (72 to 90 atoms): 43 to 546 s each on 16 vCPUs (AMD EPYC).", "r²SCAN+rVV10 single point on a slab, with a search for lower electronic states, 2 runs (72 to 90 atoms): 237 to 302 s each on 16 vCPUs (AMD EPYC).", "optB88-vdW single point on a slab, with a search for lower electronic states, 2 runs (72 to 90 atoms): 76 to 119 s each on 16 vCPUs (AMD EPYC).", "RPBE single point on a slab, with a search for lower electronic states, 2 runs (72 to 90 atoms): 53 to 188 s each on 16 vCPUs (AMD EPYC, Intel Xeon).", "rev-vdW-DF2 force constants of an adsorbate by finite differences in the DFT code, 3 runs (90 atoms): 779 to 2,034 s each on 16 vCPUs (AMD EPYC, Intel Xeon)."]}